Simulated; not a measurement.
{"formula": "AgScTe2", "space_group": "P2/m", "property": "orbital make-up of the electronic states", "method": {"name": "r²SCAN+rVV10, with Löwdin's projections of the states", "program": "our DFT code", "known_error": "In our tests on 61 crystals, our DFT code and VASP agreed within 0.05 eV on a centre and 1 point on a share nine times in ten, but another choice of orbitals often changes a share by 10 to 60% of itself, and typically moves a centre by 0.1 eV, or by 0.3 for an early metal's d and 0.7 for a metal's p."}, "notes": ["Our DFT code projects the states on free atoms' orbitals, made orthogonal by Löwdin's method, and our own script averages over energy, so counts and shares are approximate.", "A shell's centre is the mean energy of the middle 80% of its filled states, over all its element's atoms, and its marks are the means around their 10% and 90% points. Its count includes its share of the bonds, so a formally empty shell has one too.", "Energies are from the valence-band top, and states are counted down to −12 eV, or −17 for Sc 3d, Te 5s and Te 5p. A shell may have gaps between its marks, so its centre is a mean and needn't be a level. Weight in a distant band can pull a mark far out, and the centre too.", "The shares of the highest filled and the lowest empty state are means over any states that are degenerate with them. Those within 0.3 eV can differ, since a flatter band nearby can outweigh that state.", "The rest of the states lies in shells that aren't named, such as most elements' outer s, or in no orbital, as between the atoms. Most metals' empty p shells aren't projected on, so their neighbours' counts and shares take in part of that weight.", "The d shell of Sc is wide enough to take in part of the neighbours' states, so its weight in the filled states can be too high.", "These states are calculated without spin–orbit coupling, which would split Te 5p.", "The remaining notes are on the crystal's structure and ground state.", "r²SCAN+rVV10 puts Cu's and Ag's filled d levels too high, so such a compound's gap is typically 0.6 to 1.1 eV too narrow, and can close.", "With spin–orbit coupling a gap in r²SCAN+rVV10 is usually too narrow, so it needn't be nearer the real one than the gap without."], "caution": "The crystal's structure or ground state is in some doubt; see the notes after the results.", "values": {"filled_shells": {"Ag 4d": {"electrons_per_atom": 9.9, "centre_eV": -4.42, "lower_mark_eV": -5.2, "upper_mark_eV": -2.7}, "Sc 3d": {"electrons_per_atom": 1.7, "centre_eV": -2.6, "lower_mark_eV": null, "upper_mark_eV": -1.3}, "Te 5s": {"electrons_per_atom": 1.8, "centre_eV": -11.32, "lower_mark_eV": -11.8, "upper_mark_eV": -9.5}, "Te 5p": {"electrons_per_atom": 4.7, "centre_eV": -2.8, "lower_mark_eV": -5.0, "upper_mark_eV": -1.1}}, "shares_within_0.3_eV_of_the_valence_band_top_percent": {"Te 5p": 85, "Ag 4d": 9, "Sc 3d": 4, "the rest": 2}, "shares_within_0.3_eV_of_the_conduction_band_bottom_percent": {"Sc 3d": 83, "Te 5p": 4, "Ag 4d": 1, "the rest": 10}, "shares_of_the_highest_filled_state_percent": {"Te 5p": 90, "Ag 4d": 8, "the rest": 2}, "shares_of_the_lowest_empty_state_percent": {"Sc 3d": 87, "Te 5p": 1, "Ag 4d": 1, "the rest": 11}}, "structure": {"cell": {"a": 7.315, "b": 4.242, "c": 7.366, "beta": 90.44}, "sites": [["Ag", "2m", 0.3239, 0, 0.5886], ["Sc", "1a", 0, 0, 0], ["Sc", "1e", 0.5, 0.5, 0], ["Te", "2m", 0.33, 0, 0.2175], ["Te", "2n", 0.1565, 0.5, 0.7736]], "relaxed_in": "r²SCAN+rVV10", "starting_structure": "a calculated one from the Alexandria database"}, "ground_state": {"method": "r²SCAN+rVV10", "program": "our DFT code", "energy_above_hull_meV_per_atom": 43, "magnetic_order": "none"}, "notes_on_the_results": {"notes": ["Part of Sc 3d lies far down, among the s bands, which pull its lower mark down to −7.3 eV, so that isn't given as a value.", "The remaining notes are on the crystal's structure and ground state.", "Another structure of this formula, one built by analogy with a form of AgScSe₂, in space group P-3m1, lies 39 meV per atom below the crystal."]}, "run_times": {"this_property": ["Our DFT code, r²SCAN+rVV10 single point with density of states (8 atoms, 112 k-points, 832-point k-mesh for the density of states): 20 s on 16 vCPUs (AMD EPYC)."]}}